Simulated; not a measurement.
{"formula": "K3NaCr2O8", "space_group": "C2/c", "property": "lattice thermal conductivity", "of": {"temperature_K": 600}, "method": {"name": "the phonons' Boltzmann equation with three-phonon, four-phonon and isotope scattering, and wave-like tunnelling between branches, on forces from r²SCAN", "program": "The DFT code, phono3py 4.13 and FourPhonon 1.3, with our own scripts for the force constants", "known_error": "In our tests near 300 K, some in PBEsol, crystals that were too anharmonic for this method or had imaginary modes came out at 0.3 to 4 times the measured value."}, "notes": ["An element's sites are numbered in the order in which the structure lists them.", "Wavevectors q are in the reciprocal axes of the conventional cell.", "The remaining notes are on the crystal's structure and ground state.", "In a chromate or an alkali metal's vanadate, the gap in r²SCAN can be too wide, as four were by 15 to 23% in our tests."], "caution": "Some of these results are doubtful; see the notes after them.", "structure": {"cell": {"a": 10.059, "b": 5.83, "c": 14.971, "beta": 89.75}, "sites": [["K", "4e", 0, 0.0564, 0.25], ["K", "8f", 0.172, 0.4796, 0.5858], ["Na", "4a", 0, 0, 0], ["Cr", "8f", 0.1625, 0.4832, 0.8644], ["O", "8f", 0.0829, 0.2416, 0.8836], ["O", "8f", 0.0826, 0.306, 0.4149], ["O", "8f", 0.1718, 0.4613, 0.2583], ["O", "8f", 0.1876, 0.0336, 0.092]], "relaxed_in": "r²SCAN", "starting_structure": "a measured one from the Crystallography Open Database"}, "values": {"conductivity_W_per_m_K": null}, "ground_state": {"method": "r²SCAN", "program": "dft", "energy_above_hull_meV_per_atom": 0, "magnetic_order": "none"}, "notes_on_the_results": {"notes": ["The conductivity isn't settled, since at 600 K the calculated widths of its phonons are on average 48.8% of their frequencies, counting none as over 100%, and we trust this perturbation theory only up to 8%. Without four-phonon scattering, whose calculated rates are unsure once they are so high, the mean width would be 9.1%. The fitted force constants give no imaginary phonon.", "The solution itself came to 0.70 W/(m K), as a mean over directions. That and the figures below may be far off, and count as no values. In our tests, crystals that were too anharmonic mostly came out at 0.4 to 0.9 times their measured conductivities, but CuI at 4 times. The force constants were fitted to the forces in 70 randomly displaced supercells, with Born charges found by perturbation theory with r²SCAN.", "By direction, the solution came to 0.69 W/(m K) along a, 0.63 along b and 0.79 along c.", "The heat capacity is 2.42 MJ/(m³ K). In displacements as large as classical thermal motion's, the cubic forces are 22% of the harmonic ones. The strongest bonds set that figure, which says little of a loosely held atom. Over all the modes, most of which carry little heat, the phonons' widths are on average 48.8% of their frequencies, and would be 9.1% without four-phonon scattering. Four-phonon collisions make 65% of the scattering of those that carry the heat.", "Half of the heat is carried by phonons below 42 cm⁻¹, and nine tenths below 400, in a spectrum that reaches 1018 and whose widest gap runs from 419 to 897. Half is carried by free paths of over 0.44 nm, in modes that hold 0.46% of the heat capacity. Half is carried by phonons that are faster than 2.2 km/s, and half by those that live longer than 0.26 ps. These medians follow whichever modes still carry the heat, so more scattering can raise them.", "By frequency, in steps of 100 cm⁻¹ from zero, the shares of the heat are 68, 11, 7, 4, 4, 0, 0, 0, 0 and 6%. By branch, counted from the lowest at each wavevector, the first 6 carry 21, 24, 6, 2, 2 and 2%, and the other 78 together 44%.", "These are the 8 modes with the largest shares of the heat on this mesh of 210 wavevectors, each with its number of equivalent wavevectors, its frequency, speed and lifetime, and their joint share: branch 2 at q = (0, 0, 1/3), ×2, 19 cm⁻¹, 2.5 km/s, 3.0 ps, 7.8%; branch 1 at q = (0, 0, 1/3), ×2, 17 cm⁻¹, 2.2 km/s, 1.9 ps, 3.9%; branch 1 at q = (1/5, 0, 0), ×2, 15 cm⁻¹, 2.2 km/s, 2.3 ps, 3.7%; branch 2 at q = (1/5, 0, −1/3), ×2, 29 cm⁻¹, 2.9 km/s, 1.3 ps, 3.7%; branch 1 at q = (1/5, 0, −1/3), ×2, 27 cm⁻¹, 2.6 km/s, 1.4 ps, 3.2%; branch 3 at q = (1/5, 0, 0), ×2, 29 cm⁻¹, 4.2 km/s, 0.55 ps, 3.1%; branch 2 at q = (1/5, 0, 0), ×2, 19 cm⁻¹, 2.7 km/s, 1.2 ps, 3.0%; branch 2 at q = (0, 1/7, 1/3), ×4, 34 cm⁻¹, 2.7 km/s, 0.56 ps, 2.8%. The modes nearest Γ also stand for the longer waves that the mesh misses, so their shares, and those of the lowest frequencies, depend on the mesh. The four-phonon rates are sampled at random, so the lifetime and share of a mode that is scattered mostly that way can be far off.", "It would be 38% higher without four-phonon scattering, the same with one isotope of each element, and the same by relaxation times, which treat every collision as resisting the flow. Tunnelling between modes gives 94% of it, or 0.66 W/(m K), which is left out of the shares of the heat above. In grains of 100 nm, whose walls scatter every phonon, it is 0.70 W/(m K), or 100% as much. That includes 0.66 W/(m K) of tunnelling, which was calculated again with the walls' scattering added to the modes' widths. Of the heat in those grains, tunnelling aside, half is carried below 46 cm⁻¹ and nine tenths below 401, and the lowest three branches carry 50%. With tunnelling, the conductivity within such a grain is 0.68 W/(m K) along a, 0.63 along b and 0.79 along c. Tunnelling isn't calculated again for the mean values without four-phonon scattering and with one isotope of each element, but is held at 0.66 W/(m K).", "By the fitted force constants, the lowest optical mode at Γ is 36 cm⁻¹, with 51% of its kinetic energy on O (18% on O4 and 14% on O1), 33% on K (21% on K2 and 13% on K1) and 16% on Cr; and the lowest mode of the waves that double the cell, at q = (0, 0, 1/2), is 25 cm⁻¹, moving the atoms mostly along a, with 34% of its kinetic energy on K (22% on K2 and 13% on K1), 33% on O (10% on O4) and 27% on Cr. Under 40 cm⁻¹ the fit can be off by tens of cm⁻¹, and can hide a weak instability. A mode can be low because its atoms are heavy, so these shares needn't show which atom is held most loosely.", "At 600 K its phonons are strongly damped. Heat then also shifts their frequencies, which is left out, and can change the value by a third or more. The widths and the four-phonon share may be too high, and the conductivity too low, since the crystal has stiff bonds, with phonons up to 1018 cm⁻¹, and where such bonds swing, as in a molecular ion, this method can overstate four-phonon scattering.", "A separate calculation of its harmonic spectrum, by frozen waves, found no imaginary mode at its own wavevectors."]}, "run_times": {"this_property": ["Drawing of randomly displaced supercells: 4 s on 4 vCPUs (AMD EPYC).", "r²SCAN single point, 74 runs: from 7 s (84 atoms, 4 k-points) to 69 s (140 atoms, 3 k-points) on 16 vCPUs, summing to 24 min.", "r²SCAN DFPT permittivity and Born charges with their ground state (28 atoms, 24 k-points, further k-points of its own for the field's response): 11 s on 16 vCPUs (AMD EPYC).", "phono3py and FourPhonon, phonon Boltzmann transport with three-phonon scattering and randomly sampled four-phonon processes, after a fit of force constants to given forces (28 atoms, 210 three-phonon q-points): 12 min on 16 vCPUs (AMD EPYC).", "Together these used 9.5 vCPU-hours."]}}